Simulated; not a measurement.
{"formula": "Y0.25Mg0.75B2", "space_group": "P6/mmm", "property": "random alloy", "of": {"alloy": "Y1-xMgxB2", "x": 0.75}, "method": {"name": "r²SCAN on a special quasirandom cell of 60 atoms, at 0 K and without the entropy of mixing", "program": "The DFT code, and icet 4.0 for the arrangement", "known_error": "We have no test on such alloys, and in our tests on eight alloys of two metals, the mixing energy missed the measured or fitted one by 17 meV per atom on average, and by 48 in Cu–Au."}, "notes": ["Neither end member was found to have moments, and the cell was calculated without spin.", "The distances are means over each shared site's 12 nearest atoms."], "structure": {"cell": {"a": 3.127, "c": 3.648}, "sites": [[{"Y": 0.25, "Mg": 0.75}, "1a", 0, 0, 0], ["B", "2d", "1/3", "2/3", 0.5]], "relaxed_in": "r²SCAN", "starting_structure": "one between the relaxed YB2 and MgB2, both begun in the structure of YB2, which is a measured one from the Crystallography Open Database"}, "values": {"mixing_energy_meV_per_atom": 19.1, "interaction_parameter_eV_per_shared_site": 0.305, "formation_energy_eV_per_atom": -0.275, "density_g_per_cm3": 3.34, "volume_Å3_per_atom": 10.3, "volume_above_vegards_law_percent": 1.4, "mean_nearest_neighbour_distances_Å": {"Y–B": 2.6, "Mg–B": 2.56}}, "ground_state": {"method": "r²SCAN", "program": "dft", "energy_above_hull_meV_per_atom": 91}, "notes_on_the_results": {"notes": ["Among measured and predicted phases the hull is of MgB2 (P6/mmm), YB4 (P4/mbm) and Mg, and lies 72 meV per atom below the end members in this structure, from which the mixing energy is taken.", "The mixing energy takes the end members on the cell's own k-points, and would be 18.9 meV per atom with them on their usual meshes. In our tests on small cells of metals, the k-points left errors of up to 4 meV per atom in the mixing energy.", "The structure is the supercell's average, in YB2's symmetry, and the atoms lie up to 0.08 Å from its sites. A learned potential took the relaxation's first steps, and DFT finished it.", "The formation energy is relative to hcp Mg, hcp Y (ferromagnetic in r²SCAN, unlike the real metal; the moments lower that metal by about 40 meV per Y atom) and α-rhombohedral B."]}, "run_times": {"this_property": ["r²SCAN single point, 4 runs (3 atoms): from 3 s (294 k-points, spin-polarised) to 3 s (1,089 k-points, spin-polarised, light settings) on 4 vCPUs (AMD EPYC), summing to 12 s.", "r²SCAN relaxation, 2 runs (3 atoms): 4 s (1,210 k-points, 5 steps) and 7 s (6,800 k-points, 4 steps) on 4 vCPUs (AMD EPYC).", "r²SCAN single point with band energies (3 atoms, 1,440 k-points, bands at 414 k-points): 4 s on 4 vCPUs (AMD EPYC).", "The learned potential PET-MAD, first guess at the structure, which DFT may not use (3 atoms): 11 s on 4 vCPUs (AMD EPYC).", "r²SCAN single point, 6 runs (3 atoms): from 5 s (448 k-points, spin-polarised) to 30 s (3,600 k-points) on 4 vCPUs (Intel Xeon), summing to 80 s.", "r²SCAN single point (60 atoms, 180 k-points): 2.6 min on 16 vCPUs (Intel Xeon).", "r²SCAN relaxation, 3 runs (3 atoms): from 6 s (648 k-points, 4 steps) to 8 s (1,584 k-points, 6 steps) on 4 vCPUs (Intel Xeon), summing to 21 s.", "r²SCAN relaxation, 2 runs: 6 s (3 atoms, 9,196 k-points, 7 steps) and 1.7 min (60 atoms, 4×4×4 k-mesh, 4 steps) on 16 vCPUs (Intel Xeon).", "r²SCAN single point with band energies (3 atoms, 1,859 k-points, bands at 500 k-points): 8 s on 4 vCPUs (Intel Xeon).", "The learned potential PET-MAD, relaxations of the shaken end members, with the choice of their supercell (60 atoms): 24 s on 4 vCPUs (AMD EPYC).", "icet and the learned potential PET-MAD, search for a special quasirandom structure, and its relaxation to start DFT from (60 atoms): 26 s on 4 vCPUs (AMD EPYC).", "Together these used 84 vCPU-minutes.", "Its runs, timed or not, include those on its pure end members."]}}